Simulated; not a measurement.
{"formula": "Mn2Ni", "space_group": "I4_1/amd", "property": "orbital make-up of the electronic states", "method": {"name": "r²SCAN, with Löwdin's projections of the states", "program": "our DFT code", "known_error": "In our tests on 61 crystals, our DFT code and VASP agreed within 0.05 eV on a centre and 1 point on a share nine times in ten, but another choice of orbitals often changes a share by 10 to 60% of itself, and typically moves a centre by 0.1 eV, or by 0.3 for an early metal's d and 0.7 for a metal's p."}, "notes": ["Our DFT code projects the states on free atoms' orbitals, made orthogonal by Löwdin's method, and our own script averages over energy, so counts and shares are approximate.", "A shell's centre is the mean energy of the middle 80% of its filled states, over all its element's atoms, and its marks are the means around their 10% and 90% points. Its count includes its share of the bonds, so a formally empty shell has one too.", "Energies are from the Fermi level, and states are counted down to −12 eV. A shell may have gaps between its marks, so its centre is a mean and needn't be a level. Weight in a distant band can pull a mark far out, and the centre too.", "Densities of states are of both spins, and are converged to about 5%, except beside narrow peaks and in dips. Those at the Fermi level are averaged over about 0.1 eV, so beside a steep edge they take in its tail.", "The rest of the states lies in shells that aren't named, such as most elements' outer s, or in no orbital, as between the atoms. Most metals' empty p shells aren't projected on, so their neighbours' counts and shares take in part of that weight.", "The remaining notes are on the crystal's structure and ground state.", "r²SCAN can give a metal moments that are too large, or that the real one lacks, and can choose the wrong order.", "r²SCAN's large moments on Mn made several metals' volumes over 5% too large in our tests."], "caution": "The crystal's structure or ground state is in some doubt; see the notes after the results.", "structure": {"origin_choice": 2, "cell": {"a": 3.631, "c": 22.968}, "sites": [["Mn", "8e", 0, 0.25, 0.1243], ["Mn", "8e", 0, 0.25, 0.2882], ["Ni", "8e", 0, 0.25, 0.7921]], "relaxed_in": "r²SCAN", "starting_structure": "a calculated one from the Alexandria database"}, "values": {"filled_shells": {"Mn 3d": {"electrons_per_atom": 5.6, "centre_eV": -3.39, "lower_mark_eV": -4.8, "upper_mark_eV": -1.3}, "Ni 3d": {"electrons_per_atom": 8.9, "centre_eV": -2.17, "lower_mark_eV": -3.9, "upper_mark_eV": -1.1}}, "states_at_the_fermi_level_per_eV_per_atom": 0.53, "mean_states_per_eV_per_atom_in_ranges_from_the_fermi_level": {"−1.5 to 0 eV": 0.81, "−0.3 to 0 eV": 0.46, "0 to 0.3 eV": 0.48, "0 to 1.5 eV": 1.05}, "shares_at_the_fermi_level_percent": {"Mn 3d": 53, "Ni 3d": 24, "the rest": 23}, "states_at_the_fermi_level_per_eV_per_atom_of_its_element": {"Mn 3d": 0.42, "Ni 3d": 0.39}}, "ground_state": {"method": "r²SCAN", "program": "our DFT code", "energy_above_hull_meV_per_atom": 40, "magnetic_order": "antiferromagnetic"}, "notes_on_the_results": {"notes": ["Within 1.5 eV of the Fermi level the density of states, per eV and atom and averaged over about 0.1 eV, is highest (1.86) at the lower end of that range. Within 1.5 eV of the Fermi level it is lowest (0.41) at −0.40 eV.", "The remaining notes are on the crystal's structure and ground state.", "A non-collinear magnetic order, of which none was calculated, is likely to be lower.", "In its magnetic order, a distortion shifts atoms by up to 0.02 Å, which is averaged out in the structure that is given."]}, "run_times": {"this_property": ["Our DFT code, r²SCAN single point with density of states (12 atoms, 10×10×10 k-mesh, 18×18×18 k-mesh for the density of states, spin-polarised): 7.2 min on 16 vCPUs (AMD EPYC)."]}}